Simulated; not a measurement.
{"formula": "BaCu2BiSb", "space_group": "P4/nmm", "property": "orbital make-up of the electronic states", "method": {"name": "r²SCAN+rVV10, with Löwdin's projections of the states", "program": "our DFT code", "known_error": "In our tests on 61 crystals, our DFT code and VASP agreed within 0.05 eV on a centre and 1 point on a share nine times in ten, but another choice of orbitals often changes a share by 10 to 60% of itself, and typically moves a centre by 0.1 eV, or by 0.3 for an early metal's d and 0.7 for a metal's p."}, "notes": ["Our DFT code projects the states on free atoms' orbitals, made orthogonal by Löwdin's method, and our own script averages over energy, so counts and shares are approximate.", "A shell's centre is the mean energy of the middle 80% of its filled states, over all its element's atoms, and its marks are the means around their 10% and 90% points. Its count includes its share of the bonds, so a formally empty shell has one too.", "Energies are from the Fermi level, and states are counted down to −12 eV, or −17 for Ba 5p, Bi 6s, Bi 6p, Sb 5s and Sb 5p. A shell may have gaps between its marks, so its centre is a mean and needn't be a level. Weight in a distant band can pull a mark far out, and the centre too.", "Densities of states are of both spins, and are converged to about 5%, except beside narrow peaks and in dips. Those at the Fermi level are averaged over about 0.1 eV, so beside a steep edge they take in its tail.", "The rest of the states lies in shells that aren't named, such as most elements' outer s, or in no orbital, as between the atoms. Most metals' empty p shells aren't projected on, so their neighbours' counts and shares take in part of that weight.", "The empty d shell of Ba is projected on for the shares, and not for the counts.", "The d shell of Ba is wide enough to take in part of the neighbours' states, so its weight at the Fermi level can be too high.", "These states are calculated without spin–orbit coupling, which would split Ba 5p, Bi 6p and Sb 5p."], "structure": {"origin_choice": 2, "cell": {"a": 4.722, "c": 10.839}, "sites": [["Ba", "2c", 0.25, 0.25, 0.2316], ["Cu", "2a", 0.75, 0.25, 0], ["Cu", "2c", 0.25, 0.25, 0.6391], ["Bi", "2b", 0.75, 0.25, 0.5], ["Sb", "2c", 0.25, 0.25, 0.8776]], "relaxed_in": "r²SCAN+rVV10", "starting_structure": "a calculated one from the Open Quantum Materials Database"}, "values": {"filled_shells": {"Ba 5p": {"electrons_per_atom": 6.0, "centre_eV": -13.6, "lower_mark_eV": -13.8, "upper_mark_eV": -12.7}, "Cu 3d": {"electrons_per_atom": 9.8, "centre_eV": -2.88, "lower_mark_eV": -3.6, "upper_mark_eV": -2.0}, "Bi 6s": {"electrons_per_atom": 1.9, "centre_eV": -11.01, "lower_mark_eV": -12.8, "upper_mark_eV": -5.4}, "Bi 6p": {"electrons_per_atom": 3.8, "centre_eV": -3.0, "lower_mark_eV": null, "upper_mark_eV": -0.7}, "Sb 5s": {"electrons_per_atom": 1.7, "centre_eV": -9.52, "lower_mark_eV": -10.3, "upper_mark_eV": -5.9}, "Sb 5p": {"electrons_per_atom": 4.4, "centre_eV": -2.76, "lower_mark_eV": -4.8, "upper_mark_eV": -0.6}}, "states_at_the_fermi_level_per_eV_per_atom": 0.31, "mean_states_per_eV_per_atom_in_ranges_from_the_fermi_level": {"−1.5 to 0 eV": 0.53, "−0.3 to 0 eV": 0.4, "0 to 0.3 eV": 0.27, "0 to 1.5 eV": 0.17}, "shares_at_the_fermi_level_percent": {"Sb 5p": 29, "Bi 6p": 29, "Cu 3d": 18, "Ba 5d": 12, "Bi 6s": 3, "Sb 5s": 1, "the rest": 8}, "states_at_the_fermi_level_per_eV_per_atom_of_its_element": {"Ba 5d": 0.2, "Cu 3d": 0.14, "Bi 6s": 0.04, "Bi 6p": 0.46, "Sb 5s": 0.015, "Sb 5p": 0.46}}, "ground_state": {"method": "r²SCAN+rVV10", "program": "our DFT code", "energy_above_hull_meV_per_atom": 23, "magnetic_order": "none"}, "notes_on_the_results": {"notes": ["Part of Bi 6p lies far down, among the s bands, which pull its lower mark down to −6.5 eV, so that isn't given as a value.", "Within 1.5 eV of the Fermi level the density of states, per eV and atom and averaged over about 0.1 eV, is highest (0.75) at −1.35 eV. Within 1.5 eV of the Fermi level it is lowest (0.087) at +0.90 eV.", "The remaining notes are on the crystal's structure and ground state.", "The crystal's relaxation began in space group P2_1/m with 10 atoms in the primitive cell, and ended within 0.03 Å of the higher symmetry of space group P4/nmm."]}, "run_times": {"this_property": ["Our DFT code, r²SCAN+rVV10 single point with density of states, 2 runs (10 atoms, 256 k-points, 1,176-point k-mesh for the density of states): 42 to 72 s each on 16 vCPUs.", "Of these, the runs added for the analysis of the shells (methods run: r²SCAN+rVV10) used 19 vCPU-minutes.", "Of these, the runs added for the analysis of the Fermi level (methods run: r²SCAN+rVV10) used 11 vCPU-minutes.", "A calculation may also rest on runs that weren't added for it."]}}